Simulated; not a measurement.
{"material": "MoTe₂ on ZrS₃", "family": "stacked monolayers of unlike semiconductors", "design": {"first": "ZrS3", "second": "MoTe2"}, "what": "The band offsets of one monolayer on another. The barrier for an electron is the second sheet's conduction edge less the first's, and for a hole the first's valence edge less the second's. Where a sheet's two faces are of different elements, the one named last faces the other sheet. A polar sheet's free structure may be given either way up. No sheet's stability was tested. Structures are Cartesian, in Å.", "method": "Each free sheet is relaxed in r²SCAN+rVV10 within its structure type, after a rough relaxation in PBEsol. Its band edges against the vacuum are HSE06's, with r²SCAN's shift by spin–orbit coupling. A slightly strained common cell, relaxed in r²SCAN+rVV10, adds the dipole that joining makes. It stands for a twisted or incommensurate stack, on which the spacing and binding depend. The sheets' mixing of states and screening of each other are left out, as are excitons, and an alloy is one ordered cell. All is in VASP, without spin polarisation.", "check_against_measurements": {"summary": "No barrier for electrons was scored against a measurement in this family. Five between dichalcogenides of Mo, W or Pt were missed by 0.07 eV on average (Baranowski 2017, Li 2021, Catanzaro 2023, Zhao 2024, Zhang 2025). The one that was found for another sheet, from MoS₂ into BN, is converted from two measurements for holes that disagree (Xing 2020, Huberich 2026), and the calculation is 1.3 eV under their mean. The barrier for holes failed its check, mostly through doubtful measurements that it missed by up to 2.8 eV, as from WSe₂ into SnS₂ (Zribi 2019). It was 0.4 to 0.5 eV too small into BN from three dichalcogenides (Ulstrup 2019, Sushko 2020, Magorrian 2022), and 0.4 too large from MoSe₂ into PbI₂ (Xiao 2020). From WS₂ into GaS it is 0.97 eV, against 0.58 for stoichiometric GaS and 0.92 for a sulphur-poor film (Lu 2021). The least change below is a guess from those misses. No binding energy was checked.", "properties": {"barrier for electrons": {"bar": "unchecked", "least_change_taken_as_resolved": "0.6 eV"}}, "failed": {"barrier for holes": "an error in a change of 1.12 eV, against a bar of 0.35 and 1.07 for predicting no change, mostly through three doubtful measurements among nine"}}, "first": {"name": "ZrS3", "formula": "ZrS3", "structure_type": "chains of trigonal prisms, like ZrSe₃", "edges_against_the_facing_vacuum_eV": {"r2SCAN": {"valence": -6.283, "conduction": -4.78}, "HSE06": {"valence": -6.617, "conduction": -4.6}, "HSE06_with_spin_orbit_shift": {"valence": -6.613, "conduction": -4.6}}, "edges_in_this_cell's_zone": ["0.24 Å⁻¹ from Γ", "Γ"], "gap_eV": 2.013, "least_direct_gap_eV": 2.033, "vacuum_rise_from_far_to_facing_side_eV": -0.0, "before_relaxing": {"symbols": ["Zr", "Zr", "S", "S", "S", "S", "S", "S"], "cell": [[3.676942, 0.0, 0.0], [0.0, 5.219255, 0.0], [0.0, 0.0, 19.914611]], "positions": [[2.757707, 0.743109, 11.330891], [0.919236, 3.323566, 8.58372], [0.919236, 4.903999, 12.865038], [0.919236, 0.728393, 9.471279], [2.757707, 3.338282, 10.443332], [0.919236, 1.761316, 12.914611], [2.757707, 2.305359, 7.0], [2.757707, 4.381931, 7.049573]]}, "relaxed": {"symbols": ["Zr", "Zr", "S", "S", "S", "S", "S", "S"], "cell": [[3.635424, 0.0, 0.0], [0.0, 5.155382, 0.0], [0.0, 0.0, 19.916545]], "positions": [[2.726569, 0.718008, 11.340712], [0.908857, 3.298899, 8.575833], [0.908857, 4.837023, 12.907882], [0.908857, 0.720564, 9.472277], [2.726569, 3.296344, 10.444268], [0.908857, 1.74495, 12.916545], [2.726569, 2.271957, 7.0], [2.726569, 4.335267, 7.008663]]}}, "second": {"name": "MoTe2", "formula": "MoTe2", "structure_type": "trigonal prisms, like MoS₂", "edges_against_the_facing_vacuum_eV": {"r2SCAN": {"valence": -5.036, "conduction": -3.867}, "HSE06": {"valence": -5.216, "conduction": -3.713}, "HSE06_with_spin_orbit_shift": {"valence": -5.084, "conduction": -3.716}}, "edges_in_this_cell's_zone": ["K", "K"], "gap_eV": 1.367, "least_direct_gap_eV": 1.367, "vacuum_rise_from_far_to_facing_side_eV": 0.0, "before_relaxing": {"symbols": ["Te", "Mo", "Te"], "cell": [[3.5894, 0.0, 0.0], [-1.7947, 3.108512, 0.0], [0.0, 0.0, 17.58497]], "positions": [[0.0, 2.072341, 7.0], [0.0, 0.0, 8.792485], [0.0, 2.072341, 10.58497]]}, "relaxed": {"symbols": ["Te", "Mo", "Te"], "cell": [[3.542262, 0.0, 0.0], [-1.771131, 3.067689, 0.0], [0.0, 0.0, 17.591053]], "positions": [[-0.0, 2.045126, 7.0], [-0.0, 0.0, 8.795526], [-0.0, 2.045126, 10.591053]]}}, "alignment": "type II, with electrons in ZrS₃ and holes in MoTe₂, 0.51 eV apart", "barriers_from_first_into_second_eV": {"electron": 0.856, "hole": -1.502}, "stack": {"principal_strains": [[-0.0032, -0.0136], [0.0142, 0.0032]], "spacing_A": 3.61, "rigid_binding_meV_per_A2": 17.42, "rise_of_second_sheet_by_the_dipole_eV": -0.027, "before_relaxing": {"symbols": ["Zr", "Zr", "S", "S", "S", "S", "S", "S", "Zr", "Zr", "S", "S", "S", "S", "S", "S", "Zr", "Zr", "S", "S", "S", "S", "S", "S", "Zr", "Zr", "S", "S", "S", "S", "S", "S", "Zr", "Zr", "S", "S", "S", "S", "S", "S", "Zr", "Zr", "S", "S", "S", "S", "S", "S", "Te", "Mo", "Te", "Te", "Mo", "Te", "Te", "Mo", "Te", "Te", "Mo", "Te", "Te", "Mo", "Te", "Te", "Mo", "Te", "Te", "Mo", "Te", "Te", "Mo", "Te", "Te", "Mo", "Te", "Te", "Mo", "Te"], "cell": [[6.222424, 0.0, 0.0], [-0.023359, 17.768824, 0.0], [0.0, 0.0, 26.999598]], "positions": [[3.154418, 12.173795, 11.340712], [0.045783, 12.171957, 8.575833], [1.284598, 11.288393, 12.907882], [4.191601, 13.653062, 9.472277], [5.231026, 10.692689, 10.444268], [5.016648, 13.064611, 12.916545], [4.405978, 11.281141, 7.0], [6.067781, 10.095888, 7.008663], [1.08417, 9.212324, 11.340712], [4.19796, 9.210486, 8.575833], [5.436774, 8.326922, 12.907882], [2.121353, 10.691592, 9.472277], [3.160778, 7.731219, 10.444268], [2.9464, 10.103141, 12.916545], [2.33573, 8.31967, 7.0], [3.997532, 7.134417, 7.008663], [5.236346, 6.250854, 11.340712], [2.127711, 6.249016, 8.575833], [3.366526, 5.365452, 12.907882], [0.051104, 7.730121, 9.472277], [1.090529, 4.769748, 10.444268], [0.876151, 7.14167, 12.916545], [0.265482, 5.358199, 7.0], [1.927284, 4.172946, 7.008663], [3.166098, 3.289383, 11.340712], [0.057463, 3.287545, 8.575833], [1.296277, 2.403981, 12.907882], [4.203281, 4.76865, 9.472277], [5.242705, 1.808277, 10.444268], [5.028327, 4.180199, 12.916545], [4.417658, 2.396729, 7.0], [6.07946, 1.211476, 7.008663], [1.09585, 0.327913, 11.340712], [4.209639, 0.326074, 8.575833], [5.425094, 17.211334, 12.907882], [2.133032, 1.80718, 9.472277], [3.149098, 16.615631, 10.444268], [2.958079, 1.218729, 12.916545], [2.32405, 17.204082, 7.0], [3.985853, 16.018829, 7.008663], [5.224667, 15.135266, 11.340712], [2.116032, 15.133428, 8.575833], [3.354846, 14.249864, 12.907882], [0.039425, 16.614533, 9.472277], [1.07885, 13.65416, 10.444268], [0.864472, 16.026082, 12.916545], [0.253802, 14.242611, 7.0], [1.915605, 13.057358, 7.008663], [4.439596, 14.385059, 19.999598], [3.400189, 16.161942, 18.204072], [4.439596, 14.385059, 16.408545], [1.330719, 12.608177, 19.999598], [0.291313, 14.385059, 18.204072], [1.330719, 12.608177, 16.408545], [4.444268, 10.831294, 19.999598], [3.404861, 12.608177, 18.204072], [4.444268, 10.831294, 16.408545], [1.335391, 9.054412, 19.999598], [0.295985, 10.831294, 18.204072], [1.335391, 9.054412, 16.408545], [4.448939, 7.27753, 19.999598], [3.409533, 9.054412, 18.204072], [4.448939, 7.27753, 16.408545], [1.340063, 5.500647, 19.999598], [0.300656, 7.27753, 18.204072], [1.340063, 5.500647, 16.408545], [4.453611, 3.723765, 19.999598], [3.414205, 5.500647, 18.204072], [4.453611, 3.723765, 16.408545], [1.344735, 1.946882, 19.999598], [0.305328, 3.723765, 18.204072], [1.344735, 1.946882, 16.408545], [4.458283, 0.17, 19.999598], [3.418876, 1.946882, 18.204072], [4.458283, 0.17, 16.408545], [1.326048, 16.161942, 19.999598], [0.31, 0.17, 18.204072], [1.326048, 16.161942, 16.408545]]}, "relaxed": {"symbols": ["Zr", "Zr", "S", "S", "S", "S", "S", "S", "Zr", "Zr", "S", "S", "S", "S", "S", "S", "Zr", "Zr", "S", "S", "S", "S", "S", "S", "Zr", "Zr", "S", "S", "S", "S", "S", "S", "Zr", "Zr", "S", "S", "S", "S", "S", "S", "Zr", "Zr", "S", "S", "S", "S", "S", "S", "Te", "Mo", "Te", "Te", "Mo", "Te", "Te", "Mo", "Te", "Te", "Mo", "Te", "Te", "Mo", "Te", "Te", "Mo", "Te", "Te", "Mo", "Te", "Te", "Mo", "Te", "Te", "Mo", "Te", "Te", "Mo", "Te"], "cell": [[6.222424, 0.0, 0.0], [-0.023359, 17.768824, 0.0], [0.0, 0.0, 27.129785]], "positions": [[3.153577, 12.170952, 11.36964], [0.045764, 12.17261, 8.581372], [1.267029, 11.27935, 12.936332], [4.190701, 13.650433, 9.488243], [5.229734, 10.691072, 10.459019], [5.030818, 13.065983, 12.953198], [4.392668, 11.281445, 7.001701], [6.08208, 10.095919, 7.008454], [1.08567, 9.209631, 11.363406], [4.198544, 9.211434, 8.580392], [5.428133, 8.336612, 12.942301], [2.121975, 10.694533, 9.486235], [3.162225, 7.730519, 10.459113], [2.958136, 10.096737, 12.949235], [2.320914, 8.320164, 7.000315], [4.009099, 7.133996, 7.007771], [5.235225, 6.25557, 11.367929], [2.127488, 6.24823, 8.580916], [3.360495, 5.35942, 12.956938], [0.051308, 7.728111, 9.487482], [1.090325, 4.771046, 10.459446], [0.88812, 7.142455, 12.953458], [0.249598, 5.35898, 7.003194], [1.939435, 4.174596, 7.006543], [3.16865, 3.290119, 11.364088], [0.057814, 3.288637, 8.582017], [1.279006, 2.41034, 12.915156], [4.202463, 4.770285, 9.488502], [5.241381, 1.805674, 10.458141], [5.055021, 4.181627, 12.925785], [4.405155, 2.398228, 7.001741], [6.094052, 1.212218, 7.00801], [1.097118, 0.327057, 11.360294], [4.210364, 0.326826, 8.57851], [5.41999, 17.206285, 12.946475], [2.135425, 1.809212, 9.484129], [3.150751, 16.616216, 10.457729], [2.965025, 1.221482, 12.961883], [2.308679, 17.203951, 7.0], [3.996975, 16.01762, 7.007751], [5.220744, 15.134302, 11.363094], [2.115322, 15.132579, 8.581756], [3.339841, 14.24796, 12.940835], [0.038103, 16.614019, 9.485584], [1.077216, 13.652368, 10.459756], [0.882779, 16.015025, 12.916881], [0.238075, 14.243647, 7.003283], [1.927877, 13.059213, 7.00652], [4.441861, 14.38349, 20.121915], [3.399336, 16.164462, 18.342561], [4.447106, 14.39261, 16.556227], [1.333909, 12.606009, 20.118946], [0.291234, 14.385107, 18.34004], [1.334164, 12.61533, 16.547496], [4.446006, 10.830284, 20.114706], [3.403352, 12.608712, 18.332281], [4.449319, 10.834831, 16.540852], [1.337494, 9.054828, 20.112164], [0.29326, 10.833059, 18.329063], [1.335642, 9.056389, 16.539551], [4.450647, 7.280321, 20.114302], [3.407021, 9.055161, 18.325401], [4.447159, 7.271274, 16.543052], [1.33953, 5.503387, 20.118453], [0.297068, 7.276075, 18.327509], [1.33929, 5.495546, 16.544134], [4.454681, 3.726928, 20.12225], [3.406432, 5.500173, 18.334801], [4.447669, 3.71835, 16.557187], [1.343605, 1.949612, 20.125939], [0.300572, 3.724331, 18.33611], [1.345878, 1.941164, 16.563104], [4.458827, 0.170313, 20.129785], [3.414557, 1.944272, 18.345387], [4.458572, 0.173967, 16.560165], [1.328731, 16.16165, 20.126463], [0.303545, 0.169314, 18.345795], [1.330225, 16.166116, 16.563367]]}}, "run_times": ["r²SCAN+rVV10 relaxation of a free sheet in VASP, on 9×6 k-points (8 atoms): 1,529 s on 16 vCPUs (AMD EPYC).", "r²SCAN and HSE06 bands of a free sheet in VASP, on 14×10 k-points (8 atoms): 818 s on 60 vCPUs (Intel Xeon).", "r²SCAN bands of a free sheet with spin–orbit coupling in VASP, on 14×10 k-points (8 atoms): 204 s on 60 vCPUs (Intel Xeon).", "r²SCAN+rVV10 relaxation of a free sheet in VASP, on 9×9 k-points (3 atoms): 271 s on 16 vCPUs (Intel Xeon).", "r²SCAN and HSE06 bands of a free sheet in VASP, on 18×18 k-points (3 atoms): 262 s on 16 vCPUs (Intel Xeon).", "r²SCAN bands of a free sheet with spin–orbit coupling in VASP, on 36×36 k-points (3 atoms): 440 s on 16 vCPUs (Intel Xeon).", "r²SCAN+rVV10 search for the stack's spacing in VASP, on 4×2 k-points (78 atoms): 2,954 s on 60 vCPUs (Intel Xeon).", "r²SCAN+rVV10 relaxation of the stack in VASP, on 4×2 k-points (78 atoms): 2,334 s on 60 vCPUs (AMD EPYC).", "r²SCAN+rVV10 energy and dipole of the stack in VASP, on 4×2 k-points (78 atoms): 713 s on 60 vCPUs (AMD EPYC).", "r²SCAN+rVV10 energy and dipole of the stack's lower sheet in VASP, on 4×2 k-points (48 atoms): 372 s on 60 vCPUs (AMD EPYC).", "r²SCAN+rVV10 energy and dipole of the stack's upper sheet in VASP, on 4×2 k-points (30 atoms): 588 s on 60 vCPUs (AMD EPYC)."]}